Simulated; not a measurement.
{"formula": "KBa2AsO", "space_group": "P4/mmm", "property": "effective masses", "method": {"name": "r²SCAN+rVV10 without spin–orbit coupling or phonons, as the bare bands' conductivity masses, averaged over each edge's carriers at 300 K", "program": "The DFT code and BoltzTraP2 26.3.1", "known_error": "In our tests against HSE06 with spin–orbit coupling, r²SCAN's mean masses were 8% off for the electrons of 12 semiconductors and 13% off for the holes of nine, which were mostly too light."}, "notes": ["A carrier's mass is the harmonic mean over directions.", "The distance to the next band is the least at one k-point, among the states within 0.1 eV of the edge."], "caution": "The crystal's structure or ground state is in some doubt; see the notes after the results.", "structure": {"cell": {"a": 5.284, "c": 5.062}, "sites": [["K", "1a", 0, 0, 0], ["Ba", "2e", 0, 0.5, 0.5], ["As", "1c", 0.5, 0.5, 0], ["O", "1b", 0, 0, 0.5]], "relaxed_in": "r²SCAN+rVV10", "starting_structure": "a calculated one from the Alexandria database"}, "values": {"electron_mass_mₑ": 0.26, "electron_masses_by_direction_mₑ": {"in the ab plane": 0.49, "along c": 0.13}, "electron_density_of_states_mass_mₑ": 0.29, "effective_density_of_conduction_states_at_300_K_per_cm3": 4e+18, "conduction_bottom_at": "Γ", "distance_to_the_next_conduction_band_eV": 0.51, "hole_mass_mₑ": 0.39, "hole_masses_by_direction_mₑ": {"in the ab plane": 0.56, "along c": 0.24}, "hole_density_of_states_mass_mₑ": 0.57, "effective_density_of_valence_states_at_300_K_per_cm3": 1.1e+19, "valence_top_at": "Γ", "distance_to_the_next_valence_band_eV": 0.0}, "ground_state": {"method": "r²SCAN+rVV10", "program": "dft", "energy_above_hull_meV_per_atom": 38, "magnetic_order": "none"}, "notes_on_the_results": {"notes": ["The remaining notes are on the crystal's structure and ground state.", "At its size, the gap in r²SCAN+rVV10 is typically 20 to 40% too narrow, by our tests, and can be under half the real one."]}, "run_times": {"this_property": ["r²SCAN+rVV10 single point with band energies, 4 runs (5 atoms, 150 k-points): from 12 s (bands at 135 k-points) to 15 s (bands at 145 k-points) on 4 vCPUs (Intel Xeon), summing to 54 s.", "r²SCAN+rVV10 single point with band energies, 2 runs (5 atoms, 150 k-points, bands at 320 k-points): 7 to 8 s each on 16 vCPUs (Intel Xeon).", "BoltzTraP2, band interpolation and Boltzmann transport (5 atoms, 4 bands, 426 irreducible k-points): 13 s on 4 vCPUs (Intel Xeon).", "Together these used 8.5 vCPU-minutes."]}}